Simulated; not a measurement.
{"formula": "Ba2SnVO6", "space_group": "I4/mmm", "property": "relaxed structure and formation energy", "method": {"name": "r²SCAN+U (U = 1 eV on V)", "program": "dft", "known_error": "On oxides and halides with a U in our tests, it missed measured formation enthalpies by 0.03 eV per atom and volumes by 1% on average. Its competing phases and elements may have used any of our builds. Put on one zero, their energies agreed within 0.13 meV per atom in nine of ten, but about one magnetic run in fifty ended in another state."}, "notes": ["A learned potential took the relaxation's first steps, and DFT finished it. No distortion of lower symmetry was looked for, except any that an order of spins or orbitals brings, so the crystal may be unstable against one.", "The values with spin–orbit coupling rest on a further run, with no atom moved and the spins started along c. All the others leave it out.", "The hull is built from a list of measured and predicted phases of these elements, in the same method. Most of those were relaxed by a learned potential and then loosely by DFT, which in a few left the potential's cell as it was.", "The energies of the metals with a U, and of O₂, F₂ and Cl₂, each have a shift that is fitted to measured formation enthalpies.", "A label such as O1 counts that element's sites, in the structure's order.", "The formation energy is relative to bcc Ba, grey Sn, V's fitted energy and O₂'s fitted energy.", "Our list of phases has no other structure of this formula, so none was compared.", "Its gap is called direct or indirect in the zone of the magnetic cell, which is twice as large as the crystal's primitive cell and folds its bands.", "In our tests on six oxides and oxyhalides of Ti or V with one d electron, the gap in r²SCAN with a U was 0.1 to 0.7 eV too narrow in three, but about 0.8 too wide in the three whose measured gaps are only 0.1 to 0.2 eV.", "r²SCAN+U can choose the wrong magnetic order, or give one to a crystal that really has none.", "A U can give moments to a compound with one d electron that really has none, as it does the metal SrVO₃, and VO₂, whose ions really pair."], "caution": "Some of these results are doubtful; see the notes after them.", "structure": {"cell": {"a": 5.768, "c": 7.969}, "sites": [["Ba", "4d", 0, 0.5, 0.25], ["Sn", "2a", 0, 0, 0], ["V", "2b", 0, 0, 0.5], ["O", "4e", 0, 0, 0.2656], ["O", "8h", 0.2523, 0.2523, 0]], "relaxed_in": "r²SCAN+U (U = 1 eV on V)", "before_relaxation": {"source": "a calculated one from the Alexandria database", "space_group": "I4/mmm", "cell": {"a": 5.845, "c": 8.095}, "sites": [["Ba", "4d", 0, 0.5, 0.25], ["Sn", "2a", 0, 0, 0], ["V", "2b", 0, 0, 0.5], ["O", "4e", 0, 0, 0.2649], ["O", "8h", 0.2522, 0.2522, 0]]}}, "values": {"formation_energy_eV_per_atom": -2.7, "energy_above_hull_meV_per_atom": 86, "band_gap_eV": 1.2, "gap_is_direct": true, "least_direct_gap_eV": 1.2, "density_g_per_cm3": 6.77, "volume_Å3_per_atom": 13.26, "magnetic_order": "antiferromagnetic", "kind_of_order_is_decided_in_this_method": true, "net_moment_μB_per_formula_unit": 0.0, "formation_energy_with_spin_orbit_eV_per_atom": -2.697, "band_gap_with_spin_orbit_eV": 1.2, "dimensions_of_bonding": 3, "is_polar": false, "nearest_neighbours_Å": {"V–O": 1.87, "Sn–O": 2.06, "Ba–O": 2.85}, "neighbours": {"Ba": "12 O (8 at 2.85 and 4 at 2.89 Å) [BaO₁₂ cuboctahedron]", "Sn": "6 O (4 at 2.06 and 2 at 2.12 Å) [SnO₆ octahedron]", "V": "6 O (2 at 1.87 and 4 at 2.02 Å) [VO₆ octahedron]", "O1": "1 V at 1.87 Å, 1 Sn at 2.12 Å (V–O–Sn 180°) and 4 Ba at 2.89 Å", "O2": "1 V at 2.02 Å, 1 Sn at 2.06 Å (V–O–Sn 180°) and 4 Ba at 2.85 Å"}, "shortest_distances_of_other_pairs_Å": {"Ba–Sn": 3.51, "Ba–V": 3.51, "Ba–Ba": 3.98, "Sn–V": 3.98}, "lowest_mixture_of_other_formulas": [{"formula": "Ba3V2O8", "space_group": "R-3m", "share_of_atoms": 0.65, "formation_energy_eV_per_atom": -3.077, "structure_is_from": "the Materials Project"}, {"formula": "BaSnO3", "space_group": "Pm-3m", "share_of_atoms": 0.25, "formation_energy_eV_per_atom": -2.552, "structure_is_from": "the Materials Project"}, {"formula": "SnO2", "space_group": "P4_2/mnm", "share_of_atoms": 0.075, "formation_energy_eV_per_atom": -1.968, "structure_is_from": "the Materials Project"}, {"formula": "Sn", "share_of_atoms": 0.025}], "energy_above_that_mixture_meV_per_atom": 86}, "notes_on_the_results": {"notes": ["Through its 12 O, Ba shares faces with 6 Ba, 4 Sn and 4 V, and corners with 12 Ba. Through its 6 O, Sn shares faces with 8 Ba, and corners with 6 V. Through its 6 O, V shares faces with 8 Ba, and corners with 6 Sn.", "Occupations of the d shells' natural orbitals, out of 1 for each spin, with U = 1 eV on V: V, majority 0.99, 0.35, 0.27, 0.24 × 2 and minority 0.30, 0.26, 0.19 × 2, 0.13.", "The electrons with a U may settle in several states, and this is the lowest that a search found in this cell."]}, "run_times": {"relaxation_and_ground_state": ["The learned potential PET-OMat, first guess at the structure, which DFT may not use (10 atoms): 12 s on 4 vCPUs (AMD EPYC).", "r²SCAN+U single point, 10 runs: from 7 s (10 atoms, 5×5×5 k-mesh, light settings) to 29 s (10 atoms, 8×8×8 k-mesh, spin-polarised) on 4 vCPUs (AMD EPYC), summing to 2.5 min.", "r²SCAN+U single point (20 atoms, 64 k-points, spin-polarised, light settings): 10 s on 16 vCPUs (AMD EPYC).", "r²SCAN+U search for the lowest filling of the orbitals, 2 runs (spin-polarised, light settings): 10 s (20 atoms, 8 k-points) and 28 s (10 atoms, 16 k-points) on 4 vCPUs (AMD EPYC).", "r²SCAN+U relaxation (10 atoms, 5×5×5 k-mesh, spin-polarised, 8 steps): 24 s on 4 vCPUs (AMD EPYC).", "r²SCAN+U relaxation, 3 runs (spin-polarised, 2 steps): from 10 s (10 atoms, 384 k-points) to 16 s (20 atoms, 192 k-points) on 16 vCPUs (AMD EPYC), summing to 37 s.", "r²SCAN+U single point with band energies, 3 runs (20 atoms, 192 k-points, spin-polarised): from 14 s (bands at 7 k-points) to 22 s (bands at 58 k-points) on 16 vCPUs (AMD EPYC), summing to 51 s.", "r²SCAN+U single point with band energies (20 atoms, 32 k-points, bands at 10 k-points, spin-polarised): 23 s on 4 vCPUs (AMD EPYC).", "r²SCAN+U+SOC single point with band energies (20 atoms, 32 k-points, bands at 10 k-points): 23 s on 16 vCPUs (AMD EPYC).", "Together these used 49 vCPU-minutes."]}}